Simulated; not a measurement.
{"conductor": "Ru (hcp)", "grain_boundary": "asymmetric 70° boundary (10 -6 -4 1)/(8 -6 -2 -9)", "guest": "S", "series": ["One S atom in each repeat of the asymmetric 70° boundary (10 -6 -4 1)/(8 -6 -2 -9) of Ru (hcp)"], "method_of_the_energies": "Plane-wave PAW DFT in our DFT code, at 0 K, without vibrations or spin–orbit coupling. The periodic cell has 238 atoms, and two boundaries about 16 Å apart, which an inversion makes alike. r²SCAN relaxed its atoms (to 0.015 eV/Å, on a coarser mesh, and without the program's test for saddles) and its third vector. The energies are single points on a mesh of 20 k-points in the whole zone, in a single layer along the normal, with a Gaussian smearing of 0.15 eV extrapolated to none, and with the search for lower electronic states on. Those in PBEsol and RPBE are on r²SCAN's structures, scaled evenly to each method's own bulk volume. The plane waves fade out smoothly around 540 eV in r²SCAN, 510 eV in PBEsol and 510 eV in RPBE. The segregation energy is the cost of moving the guest to the boundary from the perfect crystal, so a negative one favours the boundary. In the perfect crystal the guest has the lowest of 3 forms that r²SCAN relaxed, in holes that a learned potential proposed or in an atom's place. That cell is fixed, and has 144 sites and 66 k-points. Any of the host's atoms that are gained or lost count at the bulk's energy. The clean boundary has the same cutoffs and k-points.", "method_of_the_resistance": "Landauer transmission at zero bias between two semi-infinite perfect crystals, from plane-wave PAW DFT in our DFT code, in r²SCAN, PBEsol and LAK (the meta-GGA of Lebeda, Aschebrock and Kümmel), all on one structure. The junction's potential comes from a slab of 344 atoms, with about 15 Å or more of each crystal, k-points that span 38 Å or more, a Gaussian smearing of 0.1 eV and no search for lower electronic states. Each crystal's potential comes from a bulk run of its own. The plane waves fade out smoothly around 540 eV in r²SCAN, 510 eV in PBEsol and 570 eV in LAK. The conductance per area, G, is averaged over the electrons' energies at 300 K, with the atoms at rest, and is summed over 52 inequivalent k-points in r²SCAN, on a fixed mesh of 10×10. With G₁ and G₂ the perfect crystals' ballistic conductances, the specific resistance is 1/G − (1/G₁ + 1/G₂)/2, a formula that takes the arriving electrons' directions to be randomised. 1 fΩ m² is 10⁻¹⁵ Ω m². The junction is one boundary of the periodic cell, cut midway to the next on each side, and not relaxed again. The program's second, refined self-consistent run was left out.", "structure_found_by": "The clean boundary is the lowest that r²SCAN relaxed after a search on learned potentials. The learned potential PET-MAD relaxed one S atom in each of 152 of the boundary's holes, which gave 76 unlike sites that lie within 4 Å of its plane and beside a disturbed atom. This series takes that potential's three lowest, and others spread evenly over its ranks. This one was number 40 from the lowest, and r²SCAN relaxed it, with no annealing. The guests repeat with the cell.", "tests": "For three lone O and C atoms at such boundaries in Ru and Cu, finer meshes at the boundary changed the segregation energy by at most 0.025 eV (2.5%). A finer sum over k-points, with 15 Å of each crystal in place of 11, changed the added resistance by at most 3% of itself. Thicker grains weren't tested with a guest. Without one, grains about 1.7 times as thick changed the resistance by 7% in MoSi2, by 4% in Cu and by under 2% in seven other conductors. On 15 ordered grain boundaries in 11 conductors, 25 Å of each crystal in the slab changed the resistance by at most 0.5%. As a second code, SIESTA with TBtrans repeated 21 of our smaller general boundaries and faults in PBEsol, on the same structures and by the same formula. Of those, 9 had guests, and all were drawn at random. Our DFT code's whole resistance differed from SIESTA's by a median 0.9%, and by at most 19%.", "lab_check": "We found no usable measurement of what a known amount of an impurity adds to a boundary's resistance. On elemental metals' clean boundaries this method missed its lab check, as in earlier studies, since real polycrystals resisted up to several times as much. These energies haven't been compared with measurements.", "geometry": {"chosen": "At random, from the boundaries with unlike planes on the two sides that fit a small periodic cell, are turned by over 15° and lie over 10° from a symmetric one. It stands for a general boundary, but isn't a draw from a real film's.", "lower grain": {"plane": "(10 -6 -4 1)", "along_x": "[0 -1 1 -2]"}, "upper grain": {"plane": "(8 -6 -2 -9)", "along_x": "[-2 -5 7 0]"}, "disorientation_deg": 70, "that_smallest_equivalent_rotation's_axis_from_the_boundary's_normal_deg": 36, "largest_strain_of_either_grain_in_the_plane_percent": 0.14, "r²SCAN_lattice_constants_A": [2.704, 2.704, 4.262]}, "guests_per_nm2": 0.99, "segregation_energy_eV": {"r²SCAN": -1.03, "PBEsol": -0.92, "RPBE": -0.92}, "resistance": {"r²SCAN": {"specific_resistance_fOhm_m2": 0.852, "conductance_per_fOhm_m2": 0.673, "perfect_crystal's_ballistic_conductance_per_fOhm_m2": {"lower grain": 1.48, "upper grain": 1.69}, "percent_of_channels_reflected": {"lower grain": 54.6, "upper grain": 60.1}, "percent_that_must_reflect_for_want_of_a_channel_at_the_same_wavevector_of_this_cell": {"lower grain": 0.0, "upper grain": 12.0}, "change_in_the_resistance_on_every_other_k_point_percent": 0.7}, "PBEsol": {"specific_resistance_fOhm_m2": 0.855, "conductance_per_fOhm_m2": 0.6704, "perfect_crystal's_ballistic_conductance_per_fOhm_m2": {"lower grain": 1.48, "upper grain": 1.68}, "percent_of_channels_reflected": {"lower grain": 54.6, "upper grain": 60.1}, "percent_that_must_reflect_for_want_of_a_channel_at_the_same_wavevector_of_this_cell": {"lower grain": 0.0, "upper grain": 13.0}, "change_in_the_resistance_on_every_other_k_point_percent": 0.5}, "LAK": {"specific_resistance_fOhm_m2": 0.86, "conductance_per_fOhm_m2": 0.6696, "perfect_crystal's_ballistic_conductance_per_fOhm_m2": {"lower grain": 1.48, "upper grain": 1.69}, "percent_of_channels_reflected": {"lower grain": 54.9, "upper grain": 60.3}, "percent_that_must_reflect_for_want_of_a_channel_at_the_same_wavevector_of_this_cell": {"lower grain": 0.0, "upper grain": 12.0}, "change_in_the_resistance_on_every_other_k_point_percent": 0.5}}, "its_range_across_methods_as_percent_of_their_mean": 0.9, "resistivity_that_one_such_boundary_across_a_line_every_10_nm_would_add_uOhm_cm": {"r²SCAN": 8.52, "PBEsol": 8.55, "LAK": 8.6}, "the_clean_boundary": {"r²SCAN_energy_J_m2": 2.21, "specific_resistance_fOhm_m2": {"r²SCAN": 0.76, "PBEsol": 0.763, "LAK": 0.765}}, "added_resistance": {"fOhm_m2": {"r²SCAN": 0.093, "PBEsol": 0.092, "LAK": 0.095}, "as_percent_of_the_clean": {"r²SCAN": 12.2, "PBEsol": 12.1, "LAK": 12.4}, "agreement": "Every method has the resistance rise.", "fOhm_m2_on_every_other_k_point": {"r²SCAN": 0.096, "PBEsol": 0.096, "LAK": 0.096}}, "the_boundary": {"about": "In r²SCAN, against the perfect crystal with as many atoms. An atom is disturbed if its dozen or so nearest neighbours lie, as a root mean square, over 0.26 Å from their places on either side. Those counts, the distances and the holes are of the host's atoms alone. A guest's neighbours reach to 1.25 times its shortest bond to another element, allowing for the atoms' sizes.", "guests": [{"height_over_the_boundary's_plane_A": 3.2, "neighbours_A": [["Ru", 2.12], ["Ru", 2.23], ["Ru", 2.24], ["Ru", 2.26], ["Ru", 2.26]], "Voronoi_volume_A3": 11.5, "Bader_charge_e": -0.54}], "the_guest_in_the_bulk": {"sort": "in an atom's place", "neighbours_A": [["Ru", 2.35], ["Ru", 2.35], ["Ru", 2.52], ["Ru", 2.52], ["Ru", 2.55], ["Ru", 2.56], ["Ru", 2.81], ["Ru", 2.81]], "Voronoi_volume_A3": 13.7, "Bader_charge_e": -0.57}, "farthest_that_a_host_atom_moved_A": 1.18, "with_the_guests": {"repeat's_area_A2": 100.7, "excess_volume_A3_per_A2": 0.43, "disturbed_atoms_per_nm2": 43.7, "thickness_of_their_layer_A": 8.7, "change_in_pairs_within_3.24_A_per_nm2": {"Ru–Ru": -21.8}, "shortest_distances_A": {"Ru–Ru": {"here": 2.34, "in_the_bulk": 2.64}}, "roomiest_hole's_distance_to_its_atoms_A": {"here": 2.21, "in_the_bulk": 1.89}}, "clean": {"repeat's_area_A2": 100.7, "excess_volume_A3_per_A2": 0.29, "disturbed_atoms_per_nm2": 38.7, "thickness_of_their_layer_A": 6.9, "change_in_pairs_within_3.24_A_per_nm2": {"Ru–Ru": -16.9}, "shortest_distances_A": {"Ru–Ru": {"here": 2.39, "in_the_bulk": 2.64}}, "roomiest_hole's_distance_to_its_atoms_A": {"here": 2.11, "in_the_bulk": 1.89}}}, "structure": {"repeat_in_the_plane_A": [[9.7382, 0.0, 0.0], [4.1066, 10.3436, 0.0]], "lower_crystal": {"fills_the_heights_below_A": -0.134, "vectors_A": [[-9.7382, 0.0, 0.0], [-4.1066, -10.3436, 0.0], [-3.7427, -2.0334, 0.2681]], "atoms_A": [["Ru", 5.054, 1.687, -1.586], ["Ru", 3.558, 0.169, -0.022]]}, "atoms_between_A": [["Ru", 3.563, 0.165, -0.013], ["Ru", 10.281, 10.178, 0.013], ["Ru", 3.911, 8.486, 0.29], ["Ru", 6.545, 8.139, 0.324], ["Ru", 9.913, 6.44, 0.538], ["Ru", 2.791, 6.11, 0.57], ["Ru", 6.176, 4.416, 0.78], ["Ru", 8.807, 4.067, 0.813], ["Ru", 2.444, 2.374, 1.027], ["Ru", 5.064, 2.041, 1.084], ["Ru", 8.419, 0.349, 1.293], ["Ru", 1.316, 0.015, 1.377], ["Ru", 8.789, 8.661, 1.594], ["Ru", 11.399, 8.321, 1.656], ["Ru", 5.035, 6.615, 1.849], ["Ru", 7.663, 6.286, 1.926], ["Ru", 11.062, 4.577, 2.109], ["Ru", 3.929, 4.247, 2.143], ["Ru", 7.319, 2.559, 2.395], ["Ru", 9.94, 2.19, 2.399], ["Ru", 6.169, 0.205, 2.667], ["Ru", 3.539, 0.509, 2.689], ["Ru", 3.922, 8.827, 2.928], ["Ru", 6.521, 8.488, 2.969], ["Ru", 9.942, 6.801, 3.23], ["Ru", 2.785, 6.475, 3.25], ["Ru", 8.826, 4.421, 3.459], ["Ru", 6.189, 4.756, 3.482], ["Ru", 5.063, 2.421, 3.718], ["Ru", 2.438, 2.678, 3.725], ["Ru", 8.386, 0.703, 3.907], ["Ru", 1.26, 0.282, 4.138], ["Ru", 8.896, 9.009, 4.207], ["Ru", 11.447, 8.695, 4.436], ["Ru", 4.994, 6.918, 4.494], ["Ru", 7.639, 6.663, 4.552], ["Ru", 3.92, 4.592, 4.783], ["Ru", 11.034, 4.937, 4.815], ["Ru", 9.942, 2.567, 4.992], ["Ru", 7.294, 2.938, 5.06], ["Ru", 3.7, 0.859, 5.334], ["Ru", 6.264, 0.584, 5.448], ["Ru", 9.798, 7.163, 5.922], ["Ru", 8.771, 4.828, 6.011], ["Ru", 12.33, 6.907, 6.137], ["Ru", 7.441, 8.749, 6.183], ["Ru", 4.936, 8.459, 6.255], ["Ru", 6.17, 5.283, 6.274], ["Ru", 8.946, 0.214, 6.303], ["Ru", 5.054, 2.854, 6.305], ["Ru", 2.382, 2.947, 6.44], ["Ru", 1.761, 0.391, 6.773], ["Ru", 10.96, 9.077, 7.112], ["Ru", 3.718, 4.974, 7.224], ["Ru", 9.636, 2.405, 7.431], ["Ru", 10.825, 4.964, 7.498], ["Ru", 7.078, 1.825, 7.685], ["Ru", 7.838, 6.823, 7.91], ["Ru", 13.139, 8.622, 8.151], ["Ru", 4.267, 1.513, 8.217], ["Ru", 8.054, 4.262, 8.219], ["Ru", 8.802, 9.268, 8.344], ["Ru", 5.236, 6.565, 8.474], ["Ru", 5.556, 3.859, 8.63], ["Ru", 6.252, 8.931, 8.631], ["Ru", 1.684, 1.301, 8.987], ["Ru", 2.502, 6.268, 9.091], ["Ru", 2.811, 3.596, 9.142], ["Ru", 8.874, 0.834, 9.327], ["Ru", 9.605, 5.843, 9.635], ["Ru", 9.989, 3.245, 9.782], ["Ru", 6.215, 0.482, 9.81], ["Ru", 10.69, 8.249, 9.852], ["Ru", 6.973, 5.454, 10.198], ["S", 3.766, 8.587, 10.243], ["Ru", 7.368, 2.787, 10.248], ["Ru", 8.106, 7.842, 10.412], ["Ru", 3.6, 0.09, 10.433], ["Ru", 4.366, 5.103, 10.649], ["Ru", 4.729, 2.459, 10.727], ["Ru", 5.182, 10.147, 11.015], ["Ru", 5.553, 7.452, 11.028], ["Ru", 11.495, 4.749, 11.268], ["Ru", 2.152, 2.161, 11.381], ["Ru", 12.153, 9.749, 11.583], ["Ru", 2.841, 7.066, 11.628], ["Ru", 8.86, 4.389, 11.794], ["Ru", 9.235, 1.762, 11.84], ["Ru", 9.595, 9.365, 12.024], ["Ru", 9.987, 6.76, 12.076], ["Ru", 6.239, 3.998, 12.321], ["Ru", 6.577, 1.395, 12.357], ["Ru", 6.994, 8.988, 12.598], ["Ru", 7.365, 6.373, 12.652], ["Ru", 3.641, 3.645, 12.868], ["Ru", 4.005, 1.015, 12.914], ["Ru", 4.747, 6.006, 13.167], ["Ru", 4.369, 8.636, 13.17], ["Ru", 10.726, 3.272, 13.415], ["Ru", 1.376, 0.659, 13.468], ["Ru", 11.469, 8.261, 13.69], ["Ru", 11.848, 5.635, 13.737], ["Ru", 8.107, 2.892, 13.931], ["Ru", 8.49, 0.284, 14.011], ["Ru", 8.862, 7.893, 14.203], ["Ru", 9.235, 5.283, 14.251], ["Ru", 5.495, 2.537, 14.477], ["Ru", 9.976, 10.262, 14.514], ["Ru", 6.232, 7.523, 14.746], ["Ru", 6.613, 4.912, 14.781], ["Ru", 2.876, 2.167, 15.016], ["Ru", 7.356, 9.886, 15.055], ["Ru", 3.615, 7.147, 15.281], ["Ru", 3.994, 4.538, 15.327], ["Ru", 9.986, 1.795, 15.555], ["Ru", 4.73, 9.53, 15.603], ["Ru", 10.725, 6.782, 15.828], ["Ru", 11.108, 4.168, 15.867], ["Ru", 7.364, 1.432, 16.095], ["Ru", 11.846, 9.155, 16.14]], "upper_crystal": {"fills_the_heights_above_A": 16.242, "vectors_A": [[-9.7382, 0.0, 0.0], [-4.1066, -10.3436, 0.0], [0.7426, 4.988, 0.2679]], "atoms_A": [["Ru", 8.109, 6.417, 16.354], ["Ru", 8.486, 3.8, 16.398]]}}, "run_times": ["relaxations of the guest in the boundary's holes, on the learned potential PET-MAD (238 atoms): 1,394 s on 32 vCPUs (Intel Xeon).", "r²SCAN relaxation of the boundary with its guest, in our DFT code (238 atoms): 539 s on 32 vCPUs (AMD EPYC 9755).", "r²SCAN single points of the grains' perfect crystals, in our DFT code, 2 runs (2 atoms): 10 to 12 s each on one H200.", "r²SCAN relaxation of the clean boundary, in our DFT code (236 atoms): 16 s on one H200.", "relaxations of the guest in the perfect crystal's holes, on the learned potential PET-MAD (145 atoms): 123 s on 32 vCPUs (AMD EPYC).", "r²SCAN relaxation of the guest in the perfect crystal, in our DFT code, 3 runs (144 to 145 atoms): 16 to 24 s each on one H200.", "r²SCAN single point of the perfect supercell, in our DFT code (144 atoms): 56 s on 16 vCPUs (AMD EPYC).", "r²SCAN single point of the guest in the perfect crystal, in our DFT code (144 atoms): 105 s on one H200.", "r²SCAN single point of the perfect supercell, in our DFT code (144 atoms): 72 s on one H200.", "PBEsol relaxation of the bulk, in our DFT code (2 atoms): 8 s on 16 vCPUs (AMD EPYC).", "PBEsol single point of the guest in the perfect crystal, in our DFT code (144 atoms): 54 s on one H200.", "PBEsol single point of the perfect supercell, in our DFT code (144 atoms): 40 s on one H200.", "RPBE relaxation of the bulk, in our DFT code (2 atoms): 9 s on 16 vCPUs (AMD EPYC).", "RPBE single point of the guest in the perfect crystal, in our DFT code (144 atoms): 59 s on one H200.", "RPBE single point of the perfect supercell, in our DFT code (144 atoms): 44 s on one H200.", "r²SCAN single point of the bicrystal with its guests, in our DFT code (238 atoms): 96 s on one H100.", "PBEsol single point of the bicrystal with its guests, in our DFT code (238 atoms): 54 s on one H100.", "PBEsol single points of the grains' perfect crystals, in our DFT code (2 atoms): 13 s on one H200.", "RPBE single point of the bicrystal with its guests, in our DFT code (238 atoms): 59 s on one H100.", "RPBE single points of the grains' perfect crystals, in our DFT code (2 atoms): 9 s on one H200.", "r²SCAN single point of the bicrystal, in our DFT code (236 atoms): 90 s on one H200.", "PBEsol single point of the bicrystal, in our DFT code (236 atoms): 50 s on one H200.", "RPBE single point of the bicrystal, in our DFT code (236 atoms): 46 s on one H200.", "r²SCAN transmission in our DFT code (344 atoms): 366 s on one H100.", "PBEsol transmission in our DFT code (344 atoms): 308 s on one H100.", "LAK transmission in our DFT code (344 atoms): 407 s on one H100.", "r²SCAN transmission in our DFT code (343 atoms): 297 s on one H200.", "PBEsol transmission in our DFT code (343 atoms): 279 s on one H200.", "LAK transmission in our DFT code (343 atoms): 324 s on one H200.", "r²SCAN relaxation of the boundary with its guests taken out again, in our DFT code (236 atoms): 701 s on 32 vCPUs (AMD EPYC 9755)."]}